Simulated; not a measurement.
{"title": "HF breaking the Si–O back bond of (*O)₃SiF, on bare α-quartz SiO₂(0001), closed by siloxane bridges (after 1 HF)", "sort": "cleavage of a back bond", "process": "chemical etching, by neutral molecules or atoms in a vacuum, with no ions, light or solvent", "equation": "(*O)₃SiF + HF(g) → (*O)₂SiF₂ + *OH", "notation": "A star marks an atom that is bound to the rest of the solid, a dot a dangling bond, and (g) one molecule or atom in the gas.", "surface": "bare α-quartz SiO₂(0001), closed by siloxane bridges. The surface had already been through (*O)₄Si + HF(g) → (*O)₃SiF + *OH. Each earlier step gave the lowest such product that a search found, whatever its barrier.", "molecules": ["HF, hydrogen fluoride"], "series": [{"series": "A molecule breaks one of a surface atom's bonds (the proton's relay: none; the surface: bare α-quartz SiO₂(0001), closed by siloxane bridges; the site: 1; the bond: to *O (a back bond); the atom's end groups: F; the atom's bonds to the solid: 3; the earlier steps: 1 × HF)", "what_changes": "the etchant", "here": "HF"}, {"series": "A molecule breaks one of a surface atom's bonds (the etchant: HF; the surface: bare α-quartz SiO₂(0001), closed by siloxane bridges; the site: 1; the bond: to *O (a back bond); the atom's end groups: F; the atom's bonds to the solid: 3; the earlier steps: 1 × HF)", "what_changes": "the proton's relay", "here": "none"}, {"series": "A molecule breaks one of a surface atom's bonds (the etchant: HF; the proton's relay: none; the surface: bare α-quartz SiO₂(0001), closed by siloxane bridges; the site: 1; the atom's end groups at first: none; the kind of bond: one to the solid; the earlier steps' gas: HF)", "what_changes": "the number of earlier steps on that atom", "here": "1, (*O)₃SiF, bond to *O (a back bond)"}], "method": {"slab": "The slab was cut from the bulk crystal, with five planes of Si. Its lowest layers are held at the bulk's places, and their cut bonds are capped with OH. Its top was annealed with the learned potential PET-MAD-S 1.6, and r²SCAN+rVV10 then chose among several forms. For this record DFT relaxed all but the 56 held atoms of the slab's 128 (Si₃₅H₁₅O₇₇F), in a periodic cell of 12.88 by 12.88 Å at 120° (1.44 nm²) that is 25 Å high. The cell's sides and the held atoms' places were set beforehand, with our DFT code, another plane-wave PAW code.", "dft": "Plane-wave PAW DFT in VASP 6.6.1, with a cutoff of 500 eV, the Γ point alone, Gaussian smearing of 0.01 eV and a dipole correction. Each gas is one molecule in a box, at the same cutoff. The PAW datasets are VASP's F_GW_new, H_GW, O_GW_new and Si, whose projectors are applied in real space on slabs. Structures were converged on r²SCAN+rVV10's own forces, to 0.03 eV/Å unless a doubt says otherwise, by our optimiser, in which a learned potential only chooses the next point. Each energy is then a single point from a fresh start, with its total moment held at a whole number. Where a closed shell on a slab had orbitals that polarise easily, or a narrow gap, a start with opposed moments was tried too, and a triplet if that won, if the gap was narrow or, in r²SCAN+rVV10, if one atom had filled and empty levels close together. A molecule with a small gap was tried at other total moments. Other methods began from r²SCAN+rVV10's moments, and on a slab kept an open shell's total. The lowest state is given, and that search can miss a lower one. The values in HSE06-D3(BJ), rev-vdW-DF2 and RPBE are such single points on r²SCAN+rVV10's structures, and not those methods' own minima or saddles. RPBE has no dispersion term, so can put a state that dispersion binds, as it does a large adsorbed molecule, far too high. Short launches in RPBE start each run, seed its spins, and print the charges of r²SCAN+rVV10's orbitals, which they then hold still. Their energies and forces, of which VASP can warn, aren't used. HSE06's exact exchange is on VASP's coarser grid (PRECFOCK = Fast), which by an estimate puts about 1% of such cases off by 0.02 to 0.05 eV, or over 10% of a small value.", "search": "Paths were searched with the potential PET-MAD (PET-MAD-S 1.6, learned from r²SCAN without spin), with D3(BJ) added. From 3 choices of reacting atoms it relaxed 96 poses with the bonds half made, tried to climb from 2 of them to saddles, and drove the bonds from 10 other starts, and found 12 paths, repeats included. 4 of the lowest paths were then tried in DFT. The record gives one that runs downhill from the gas if there is one, and otherwise the lowest, preferring those without side reactions. Each saddle has a negative curvature in DFT, and was followed down on both sides. A lower path, or another reaction altogether, may exist. Any barrier between the gas and the path's start wasn't searched for in DFT. Beside those counts, a second search from 22 new starts, with another learned potential, offered DFT two further paths. The lowest product was also sought by a second search, from new starts.", "clusters": "A value “on a cluster” is the slab's in HSE06-D3(BJ), plus the named method's less HSE06-D3(BJ)'s on H6F2O3Si2, which is cut from each structure around the reacting atoms, with H on its 5 cut bonds. A gas is its own cluster. Those runs are PySCF's, all-electron and scalar-relativistic (X2C), with density fitting and no counterpoise correction. The functionals are in x2c-TZVPPall with added diffuse functions, and the VV10 and rVV10 terms are evaluated on densities that were converged without them. CCSD(T) is on restricted Hartree–Fock orbitals in x2c-TZVPPall, with a frozen core, and without the empty natural orbitals that MP2 and HSE06 hardly fill. MP2 adds those orbitals and the step to x2c-QZVPPall with diffuse functions, without extrapolating. Whatever the cluster leaves out, such as most of a molecule's binding by dispersion, stays the hybrid's. As a test of the cut, the change from r²SCAN+rVV10 to HSE06-D3(BJ) in the barrier differs by 0.02 eV between cluster and slab, or 2% of that value. In six steps of deposition, ωB97M-V's values on a cluster lay a mean 0.07 eV (6%) from its values on the whole slab in our DFT code, mostly binding more, and 0.19 eV (25%) for one adsorption.", "zero_point_terms": "They are harmonic, from the vibrations of 8 atoms at and around the reacting bonds, with all the others held. DFT's are from central differences of 0.03 Å, which soften the turning of an X–H, so that a free H₂'s or HF's reads up to about 200i cm⁻¹. "}, "known_errors": ["Where 17 saddles from the same search were set against experiments, mostly for small molecules on silicon and metals, r²SCAN+rVV10's energy from the gas was off by 0.38 eV on average (70% of their mean size), and too low in 16. Against seven measured activation energies of eliminations from silanes, halodisilanes and germanes in the gas, r²SCAN+rVV10 with zero-point terms was off by 0.18 eV on average (8%), and missed our mark on the changes between like reactions (0.28 eV off, or about 100% of their mean size). On those molecules ωB97M-V (7%) and CCSD(T) (5%) met our marks. The highest step of one atom's removal didn't predict the measured activation energies of eight whole etches of Si and SiO₂, and missed our mark. Three of those, all by halogens or their atoms, had a stage for which no path to a stable product was found, and the other five were off by 0.8 eV on average (about 80%). These checks, and any counts of repeated searches, are from calculations in our DFT code, another code. The quickest 26 of 28 steps that were searched afresh in both codes had the same sort of outcome, though in one a search found only a part of the path. Their r²SCAN+rVV10 barriers and other energies differed by a mean 0.018 eV (under 2%), and by at most 0.05 eV but for two reaction energies (0.13 and 0.28 eV), whose searches probably found different products. The other 2 weren't compared.", "In a random 44 steps with a whole barrier, a harder search from another seed moved that by a mean 0.04 eV (3%), and lowered no highest saddle by over 0.05 eV, but in two it found only a barrier 0.3 or 0.5 eV (5 or 48%) higher. Of eight with a partial or stray path, it lowered one by 1.05 eV (75% of those barriers' mean). Of 11 with no barrier, it gave a saddle in one. ", "Energies are electronic ones, extrapolated to no smearing, with no zero-point, thermal or entropy terms and no spin–orbit coupling. They hold for this slab and coverage, and the slab's size wasn't varied for this case.", "A surface that earlier steps prepared may not be in its lowest form. "], "reacting_bonds": {"mechanism_searched": "The reacting Si atom gains F, and the O atom from which it parts gains H.", "site_and_mechanism": "directly", "bonds_to_form": ["Si64–F129", "O83–H130"], "bonds_to_break": ["F129–H130", "Si64–O83"]}, "outcome": "One saddle was found on the path.", "values": [{"quantity": "barrier", "definition": "The energy of the saddle less that of the adsorbed complex. The path itself starts 0.10 eV above the latter, and no barrier between those two was calculated.", "eV": {"r²SCAN+rVV10": 1.16, "CCSD(T) on a cluster": 1.35, "HSE06-D3(BJ)": 1.23, "rev-vdW-DF2": 1.11, "RPBE": 1.23, "ωB97M-V on a cluster": 1.24}, "agreement": "The slab's 3 methods with dispersion span 0.12 eV, or 10% of r²SCAN+rVV10's value.", "zero_point_term_to_add_eV": {"r²SCAN+rVV10": -0.06}}, {"quantity": "saddle's energy from the gas", "definition": "The energy of the saddle less that of the reactants apart. It's negative where the saddle lies below the gas's level.", "eV": {"r²SCAN+rVV10": 0.82, "CCSD(T) on a cluster": 1.08, "HSE06-D3(BJ)": 0.95, "rev-vdW-DF2": 0.81, "RPBE": 1.17, "ωB97M-V on a cluster": 0.95}, "agreement": "The slab's 3 methods with dispersion agree on the sign, and span 0.14 eV, or 17% of r²SCAN+rVV10's value. RPBE, without dispersion, has the same sign as r²SCAN+rVV10.", "zero_point_term_to_add_eV": {"r²SCAN+rVV10": 0.0}}, {"quantity": "reverse barrier", "definition": "The energy of the saddle less that of the path's end.", "eV": {"r²SCAN+rVV10": 0.69, "CCSD(T) on a cluster": 0.81, "HSE06-D3(BJ)": 0.68, "rev-vdW-DF2": 0.63, "RPBE": 0.73, "ωB97M-V on a cluster": 0.74}, "agreement": "The slab's 3 methods with dispersion span 0.06 eV, or 9% of r²SCAN+rVV10's value.", "zero_point_term_to_add_eV": {"r²SCAN+rVV10": -0.08}}, {"quantity": "adsorption energy", "definition": "The energy of the adsorbed complex less that of the reactants apart. It's negative where the gas binds, before it reacts. Only places near the reacting sites were searched.", "eV": {"r²SCAN+rVV10": -0.34, "CCSD(T) on a cluster": -0.27, "HSE06-D3(BJ)": -0.28, "rev-vdW-DF2": -0.29, "RPBE": -0.05, "ωB97M-V on a cluster": -0.29}, "agreement": "The slab's 3 methods with dispersion agree on the sign, and span 0.06 eV, or 18% of r²SCAN+rVV10's value. RPBE, without dispersion, has the same sign as r²SCAN+rVV10.", "zero_point_term_to_add_eV": {"r²SCAN+rVV10": 0.07}}, {"quantity": "reaction energy", "definition": "The energy of the path's end less that of the reactants apart. It's negative where the step releases energy. The product is the minimum in which this path ends, and may not be the lowest.", "eV": {"r²SCAN+rVV10": 0.12, "CCSD(T) on a cluster": 0.27, "HSE06-D3(BJ)": 0.27, "rev-vdW-DF2": 0.18, "RPBE": 0.45, "ωB97M-V on a cluster": 0.21}, "agreement": "The slab's 3 methods with dispersion agree on the sign, and span 0.15 eV, or 125% of r²SCAN+rVV10's value. RPBE, without dispersion, has the same sign as r²SCAN+rVV10.", "zero_point_term_to_add_eV": {"r²SCAN+rVV10": 0.08}}, {"quantity": "reaction energy to the lowest product found", "definition": "The same equation's energy, to the lowest product of a separate search over sites and conformers, which a learned potential proposed and DFT relaxed. No path to that product was calculated. This case's series take this value. Its route or site: directly. In it Si64 is bonded to F129, F127, O83 and O120; O71 is bonded to H130 and Si86; F129 is bonded to Si64; H130 is bonded to O71.", "eV": {"r²SCAN+rVV10": -0.41, "HSE06-D3(BJ)": -0.3, "rev-vdW-DF2": -0.34, "RPBE": -0.07}, "agreement": "The slab's 3 methods with dispersion agree on the sign, and span 0.11 eV, or 27% of r²SCAN+rVV10's value. RPBE, without dispersion, has the same sign as r²SCAN+rVV10."}], "rate_constants": {"about": "log₁₀ of rates in s⁻¹ over one saddle at one site, by harmonic transition-state theory. Each takes its method's energies, and r²SCAN+rVV10's quantum vibrations of the atoms that the zero-point terms cover, with those under 50 cm⁻¹ raised to that. The spread is that of the methods with dispersion. It isn't the whole error, since tunnelling, other paths, anharmonic motion and the other atoms' entropy are left out. None is given where a barrier is too low for the theory, or from a molecule that the method binds by under 3kT. They haven't been checked against measurements, and aren't rates of growth or etching.", "tables": [{"of": "From the gas over the saddle. It's for a free site and an ideal gas at 1 Torr, and holds while adsorbed molecules mostly desorb again. None is given where they would mostly fill the site.", "rates": [{"celsius": 25, "log10_per_second": {"r²SCAN+rVV10": -10.9, "CCSD(T) on a cluster": -15.4, "HSE06-D3(BJ)": -13.2, "rev-vdW-DF2": -10.9, "RPBE": -17.0, "ωB97M-V on a cluster": -13.2}, "spread_in_decades": 4.5}, {"celsius": 250, "log10_per_second": {"r²SCAN+rVV10": -5.2, "CCSD(T) on a cluster": -7.8, "HSE06-D3(BJ)": -6.5, "rev-vdW-DF2": -5.2, "RPBE": -8.7, "ωB97M-V on a cluster": -6.5}, "spread_in_decades": 2.6}, {"celsius": 600, "log10_per_second": {"r²SCAN+rVV10": -2.1, "CCSD(T) on a cluster": -3.6, "HSE06-D3(BJ)": -2.9, "rev-vdW-DF2": -2.1, "RPBE": -4.2, "ωB97M-V on a cluster": -2.9}, "spread_in_decades": 1.5}]}, {"of": "From the adsorbed complex over the saddle. The molecule can desorb instead, so this doesn't rank gases by how readily they react.", "rates": [{"celsius": 25, "log10_per_second": {"r²SCAN+rVV10": -6.6, "CCSD(T) on a cluster": -9.9, "HSE06-D3(BJ)": -7.8, "rev-vdW-DF2": -5.7, "RPBE": null, "ωB97M-V on a cluster": -8.1}, "spread_in_decades": 4.2}, {"celsius": 250, "log10_per_second": {"r²SCAN+rVV10": 1.2, "CCSD(T) on a cluster": -0.7, "HSE06-D3(BJ)": 0.5, "rev-vdW-DF2": 1.7, "RPBE": null, "ωB97M-V on a cluster": 0.4}, "spread_in_decades": 2.4}, {"celsius": 600, "log10_per_second": {"r²SCAN+rVV10": 5.3, "CCSD(T) on a cluster": null, "HSE06-D3(BJ)": null, "rev-vdW-DF2": 5.6, "RPBE": null, "ωB97M-V on a cluster": 4.8}}]}, {"of": "Backwards from the path's end over the saddle.", "rates": [{"celsius": 25, "log10_per_second": {"r²SCAN+rVV10": 1.9, "CCSD(T) on a cluster": 0.0, "HSE06-D3(BJ)": 2.0, "rev-vdW-DF2": 2.9, "RPBE": 1.3, "ωB97M-V on a cluster": 1.1}, "spread_in_decades": 2.9}, {"celsius": 250, "log10_per_second": {"r²SCAN+rVV10": 6.2, "CCSD(T) on a cluster": 5.1, "HSE06-D3(BJ)": 6.3, "rev-vdW-DF2": 6.8, "RPBE": 5.9, "ωB97M-V on a cluster": 5.8}, "spread_in_decades": 1.7}, {"celsius": 600, "log10_per_second": {"r²SCAN+rVV10": 8.5, "CCSD(T) on a cluster": 7.9, "HSE06-D3(BJ)": 8.6, "rev-vdW-DF2": 8.9, "RPBE": 8.3, "ωB97M-V on a cluster": 8.3}, "spread_in_decades": 1.0}]}]}, "notes": ["Where two minima follow each other on the path, the saddle between them wasn't located. They can differ in conformation or in bonding.", "Si64–O83 parted between intermediate 1 and the path's end, along a rough scan that rose by 0.01 eV at most and stayed below the highest saddle."], "states": {"about": "All of these are r²SCAN+rVV10's, unless a key names another method. An atom's number is its place in the cell, and a bonded neighbour is any atom within about 1.3 times the sum of the covalent radii, which at a saddle can be a mere contact. Energies count from the surface before the step, with any arriving gas far away. An imaginary wavenumber is from DFT's curvature along a direction that the optimiser's model gave, so its size is roughly a lower limit. Stiff vibrations are the harmonic ones above 1300 cm⁻¹, of the atoms around the reacting bonds alone. A slab's gap and edges are those of the whole thin slab at its k-points, surface states and underside included, so they aren't the material's own. Where a molecule has no bound empty level, its LUMO is a state of its box. The dipole is the whole cell's, and is positive where its positive end is on top. Bader's charges are from VASP's smooth valence density, in basins that critic2 found, and in tests lay up to 0.23 e from those of our DFT code (about 6% of Si's, and 10% of H's). ", "in_order": [{"state": "the surface before the step", "is": "a minimum", "lengths_Å": {"Si64–O83": 1.6}, "bonded_neighbours_Å": {"Si64": "F127 1.57, O83 1.60, O71 1.60, O120 1.61", "O83": "Si64 1.60, Si90 1.60"}, "bader_charges_e": {"Si64": 3.27, "O83": -1.62}, "gap_eV": {"r²SCAN+rVV10": 6.24, "HSE06-D3(BJ)": 7.43}, "band_edges_from_the_vacuum_eV": {"r²SCAN+rVV10": {"highest_filled": -8.63, "lowest_empty": -2.39}, "HSE06-D3(BJ)": {"highest_filled": -9.56, "lowest_empty": -2.13}}, "dipole_e_Å": -0.46, "angles_deg": {"Si64–O83–Si90": 137}}, {"state": "the arriving gas", "is": "a molecule of HF", "lengths_Å": {"F129–H130": 0.92}, "stiff_vibrations_per_cm": [4055], "bonded_neighbours_Å": {"F129": "H130 0.92", "H130": "F129 0.92"}, "bader_charges_e": {"F129": -0.77, "H130": 0.77}, "homo_lumo_gap_eV": {"r²SCAN+rVV10": 9.72, "HSE06-D3(BJ)": 10.73}}, {"state": "the adsorbed complex", "is": "a minimum off the path, the lowest that was found with the gas whole, which may lie at another site", "energy_eV": -0.34, "lengths_Å": {"F129–H130": 0.93, "H130–O82": 1.86, "F129–Si64": 3.32}, "stiff_vibrations_per_cm": [3797], "bonded_neighbours_Å": {"Si64": "F127 1.56, O83 1.60, O71 1.61, O120 1.61", "O82": "Si70 1.63, Si89 1.63", "F129": "H130 0.93", "H130": "F129 0.93"}, "bader_charges_e": {"Si64": 3.27, "O82": -1.62, "F129": -0.79, "H130": 0.77, "sum over the atoms from the gas": -0.02}, "gap_eV": {"r²SCAN+rVV10": 6.16, "HSE06-D3(BJ)": 7.36}, "dipole_e_Å": -0.78}, {"state": "the path's start", "is": "a minimum", "energy_eV": -0.24, "lengths_Å": {"Si64–F129": 3.61, "O83–H130": 2.54, "F129–H130": 0.93, "Si64–O83": 1.6}}, {"state": "the saddle", "is": "a saddle", "energy_eV": 0.82, "lengths_Å": {"Si64–F129": 1.87, "O83–H130": 1.14, "F129–H130": 1.23, "Si64–O83": 1.73}, "angles_deg": {"H130–F129–Si64": 76, "O83–Si64–F129": 72, "F129–H130–O83": 127, "Si64–O83–H130": 84}, "imaginary_wavenumber_per_cm": 764, "stiff_vibrations_per_cm": [2043], "bonded_neighbours_Å": {"Si64": "F127 1.58, F129 1.87, O71 1.61, O120 1.68, O83 1.73", "O83": "H130 1.14, Si90 1.65, Si64 1.73", "F129": "H130 1.23, Si64 1.87", "H130": "O83 1.14, F129 1.23"}, "bader_charges_e": {"Si64": 3.28, "O83": -1.56, "F129": -0.79, "H130": 0.7, "sum over the atoms from the gas": -0.09}, "gap_eV": {"r²SCAN+rVV10": 6.05, "HSE06-D3(BJ)": 7.25}, "dipole_e_Å": -0.42}, {"state": "intermediate 1", "is": "a minimum", "energy_eV": 0.44, "lengths_Å": {"Si64–F129": 1.65, "O83–H130": 0.97, "F129–H130": 1.96, "Si64–O83": 1.85}}, {"state": "the path's end", "is": "a minimum", "energy_eV": 0.12, "lengths_Å": {"Si64–F129": 1.57, "O83–H130": 0.96, "F129–H130": 2.36, "Si64–O83": 2.63}, "stiff_vibrations_per_cm": [3797], "bonded_neighbours_Å": {"Si64": "F129 1.57, F127 1.58, O71 1.60, O120 1.63", "O83": "H130 0.96, Si90 1.61", "F129": "Si64 1.57", "H130": "O83 0.96"}, "bader_charges_e": {"Si64": 3.27, "O83": -1.45, "F129": -0.83, "H130": 0.67, "sum over the atoms from the gas": -0.17}, "gap_eV": {"r²SCAN+rVV10": 6.16, "HSE06-D3(BJ)": 7.36}, "dipole_e_Å": -0.42}]}, "structures": {"about": "Positions in Å of the reacting groups and the atoms that hold them, with the vacuum along +z. The minima and saddles are r²SCAN+rVV10's. The slab is periodic in its plane, so two bonded atoms may be printed a cell apart.", "the path's start": "Si64 -1.23 3.51 14.57; O71 -0.29 4.65 13.94; O83 -2.77 3.79 14.20; Si90 -3.92 3.06 13.36; O120 -0.81 2.07 13.98; F127 -1.06 3.48 16.13; F129 -3.44 5.88 16.18; H130 -3.68 5.89 15.28", "the saddle": "Si64 -1.02 3.54 14.80; O71 -0.27 4.62 13.85; O83 -2.74 3.59 14.54; Si90 -3.84 2.98 13.46; O120 -0.87 2.17 13.85; F127 -0.27 3.00 16.08; F129 -1.73 4.87 15.91; H130 -2.71 4.45 15.28", "the path's end": "Si64 -0.53 3.47 15.11; O71 -0.21 4.72 14.17; O83 -2.81 4.04 13.93; Si90 -3.96 3.13 13.26; O120 -0.69 2.15 14.17; F127 0.69 3.27 16.08; F129 -1.71 3.65 16.14; H130 -3.11 4.70 14.57"}, "notes_on_the_results": {"doubts": ["Its highest filled level lies at its back."]}, "run_times": ["search for the lowest product with the learned potential PET-MAD and D3(BJ), 2 runs (128 to 130 atoms): 300 to 318 s each on 16 vCPUs (AMD EPYC, Intel Xeon).", "relaxations with the learned potential PET-MAD and D3(BJ), 2 runs (128 atoms): 49 to 344 s each on 8 vCPUs (AMD EPYC).", "search for the step's paths with the learned potential PET-MAD and D3(BJ) (130 atoms): 817 s on 16 vCPUs (AMD EPYC).", "starts for a second search with the learned potential PET-MAD and D3(BJ) (130 atoms): 457 s on 8 vCPUs (AMD EPYC).", "searches for saddles and their ends with a learned potential, and not DFT (130 atoms): 49 s on one shared H100.", "single points on a second search's paths with the learned potential PET-MAD and D3(BJ) (130 atoms): 72 s on 4 vCPUs (AMD EPYC).", "first guesses at the step's saddles with the learned potential PET-MAD and D3(BJ) (130 atoms): 462 s on 16 vCPUs (AMD EPYC).", "relaxations with a learned potential, and not DFT (130 atoms): 24 s on one shared H100.", "checks of the proposed structures with the learned potential PET-MAD and D3(BJ) (130 atoms): 18 s on 8 vCPUs (Intel Xeon).", "single points of a molecule or a capped cluster in HSE06-D3(BJ), ωB97M-V, r²SCAN+rVV10, in a triple-zeta basis, in PySCF, 5 runs (2 to 13 atoms): 10 to 75 s each on 8 vCPUs (AMD EPYC, Intel Xeon).", "CCSD(T) of a molecule or a capped cluster in a triple-zeta basis, with MP2 in a quadruple-zeta one, in PySCF, 2 runs (2 to 11 atoms): 10 to 82 s each on 8 vCPUs (AMD EPYC, Intel Xeon).", "CCSD(T) of a molecule or a capped cluster in a triple-zeta basis, with MP2 in a quadruple-zeta one, in PySCF, 3 runs (13 atoms): 163 to 171 s each on 16 vCPUs (AMD EPYC)."]}